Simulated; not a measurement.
{"formula": "LaCr2C2", "space_group": "I4/mmm", "property": "magnetocrystalline anisotropy and orbital moments", "method": {"name": "r²SCAN with spin–orbit coupling, in the projected form, by second variation, summed by tetrahedra", "program": "dft", "known_error": "On 20 ferromagnetic metals in our tests, given their measured structures and orders, it had the measured easy direction for 16 and the anisotropy constant within a factor of two for 10, but another order can reverse its sign. r²SCAN has no unique form for spins that can tilt. On 60 random magnets with small cells, in the DFT code but with smearing, older PAW data and coarser k-meshes, the spin–orbit part in its multicollinear form, which we trust less, differed from the projected form's by a median of 21%, and had the other sign for 6. In the projected form, second variation came within 10% of self-consistent runs for 56 of the 58 of those that had both."}, "notes": ["In the calculated order, spins are opposed in all of the Cr–Cr pairs at 2.43 Å and in none at 3.43 Å. The real crystal's pattern can be another.", "The anisotropy is for 0 K, and includes the dipolar energy. We haven't tested the orbital moments against measurements.", "The remaining notes are on the crystal's structure and ground state.", "r²SCAN puts the magnetic metals Cr, Fe and Co too low in energy beside many of their compounds, so one that has been made can seem unstable, most of all where that element is among its competing phases.", "r²SCAN can give a metal moments that are too large, or that the real one lacks, and can choose the wrong order."], "structure": {"cell": {"a": 3.435, "c": 11.188}, "sites": [["La", "2a", 0, 0, 0], ["Cr", "4d", 0, 0.5, 0.25], ["C", "4e", 0, 0, 0.3475]], "relaxed_in": "r²SCAN", "starting_structure": "a calculated one from the Alexandria database"}, "values": {"anisotropy_constant_MJ_per_m3": 0.8, "anisotropy_energy_meV_per_magnetic_atom": 0.16, "easy_axis": "c", "direction_is_clear_of_the_k_point_error": true, "orbital_moments_μB": {"spins along c": {"Cr": -0.012}, "spins along a": {"Cr": -0.012}}}, "ground_state": {"method": "r²SCAN", "program": "dft", "energy_above_hull_meV_per_atom": 88, "magnetic_order": "antiferromagnetic"}, "notes_on_the_results": {"notes": ["Spin–orbit coupling is added to the collinear state by second variation. In r²SCAN the spin moments within atomic spheres are Cr ±1.18 μB.", "The easy axis is c. Spins at right angles to it, along a, cost 0.165 meV per magnetic atom more, so K = 0.80 MJ/m³, to within about 0.04 from the k-points and how they are summed.", "In meV per magnetic atom, the energy along a less that along c is made of +0.149 from spin–orbit coupling in second variation with smearing, +0.004 from removing the smearing and +0.012 from the dipolar fields between the atoms (without a sample's shape). Half the change in each element's spin–orbit energy is La +0.047, Cr +0.101, C +0.001. That splits what two elements cause together equally between them, and would add up to the first part if second order were exact.", "Orbital moments are means over a site's atoms, projected on orthogonalised (Löwdin) atomic orbitals, in second variation, and positive where parallel to the atom's spin.", "The dipolar part is summed over the spin density of the run without spin–orbit coupling. It leaves out each atom's field on itself, taking an atom to be all the points that lie nearest to it. With touching spheres as the atoms, it would be +0.015 meV per magnetic atom, in place of +0.012.", "In its projected form, r²SCAN sees the spin density only along the direction that is being tested, so a tilt of the spins away from that direction has no exchange field.", "The finest k-mesh has 15,552 points. The directions' energies are summed on it by tetrahedra, which have no smearing but converge more slowly with the k-mesh. The density, the spin and orbital moments and the elements' shares have a Gaussian smearing of 0.1 eV. The PAW data and the cutoff, of 528 eV, are the defaults of the DFT code."]}, "run_times": {"this_property": ["r²SCAN single point (5 atoms, 576 k-points, spin-polarised): 36 s on 4 vCPUs (Intel Xeon).", "NumPy and SciPy, dipolar sum over the spin density: 4 s on 4 vCPUs (Intel Xeon).", "r²SCAN single point with force-theorem magnetic anisotropy, continued from the converged state, 2 runs (5 atoms, 576 k-points, spin-polarised): 3.6 min (4,608-point k-mesh for the non-self-consistent bands) and 6.2 min (15,552-point k-mesh for the non-self-consistent bands) on 4 vCPUs (Intel Xeon).", "Together these used 42 vCPU-minutes."]}}